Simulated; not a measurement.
{"formula": "UCu4Al8", "space_group": "I4/mmm", "property": "relaxed structure and formation energy", "method": {"name": "r²SCAN", "program": "dft", "known_error": "On compounds of Pa to Cm in our tests, with or without rVV10, it missed over 50 measured formation enthalpies by 0.07 to 0.08 eV per atom and 147 volumes by 2.2% on average."}, "notes": ["A learned potential took the relaxation's first steps, and DFT finished it. No distortion of lower symmetry was looked for, except any that an order of spins or orbitals brings, so the crystal may be unstable against one.", "The values with spin–orbit coupling rest on a further run, with no atom moved and the spins started along c. All the others leave it out. With Pa to Cm we haven't tested the coupling's effect on the formation energy, which can differ much between functionals.", "The hull is built from a list of measured and predicted phases of these elements, in the same method. Most of those were relaxed by a learned potential and then loosely by DFT, which in a few left the potential's cell as it was.", "In our tests the cohesive energies of 22 transition metals missed by 0.4 eV per atom on average, and a compound carries its elements' errors in proportion.", "In our tests the cohesive energies of Th to Cm missed by up to 1 eV per atom.", "The states at the Fermi level are averaged over about 0.1 eV.", "A label such as Al1 counts that element's sites, in the structure's order.", "The formation energy is relative to α-U, fcc Cu and fcc Al.", "The relaxed crystal is itself among the listed phases, one from the Materials Project.", "A partly filled 5f shell has several states in r²SCAN, and a calculation can end in one that is up to 0.1 eV per atom above the lowest, with another gap and another ranking of the magnetic orders. In our tests, r²SCAN's volumes for metals with moments on uranium ran from 4% too small to 7% too large.", "The moments on uranium are the spins alone, without the orbital moment, which opposes the spin and is usually as large or larger. The real moments on uranium, and their order, may be quite different, and in many such metals they vanish.", "Uranium has no stable isotope, so this crystal is radioactive.", "DFT can miss strong correlation in the 5f bands of uranium, so the real states at the Fermi level may be quite different.", "r²SCAN can give a metal moments that are too large, or that the real one lacks, and can choose the wrong order."], "caution": "Some of these results are doubtful; see the notes after them.", "structure": {"cell": {"a": 8.783, "c": 5.081}, "sites": [["U", "2a", 0, 0, 0], ["Cu", "8f", 0.25, 0.25, 0.25], ["Al", "8i", 0.3477, 0, 0], ["Al", "8j", 0.2817, 0.5, 0]], "relaxed_in": "r²SCAN", "before_relaxation": {"source": "a calculated one from the Materials Project", "space_group": "I4/mmm", "cell": {"a": 8.74, "c": 5.118}, "sites": [["U", "2a", 0, 0, 0], ["Cu", "8f", 0.25, 0.25, 0.25], ["Al", "8i", 0.3473, 0, 0], ["Al", "8j", 0.2811, 0.5, 0]]}}, "values": {"formation_energy_eV_per_atom": -0.284, "energy_above_hull_meV_per_atom": 0, "cohesive_energy_eV_per_atom": 4.11, "band_gap_eV": 0.0, "states_at_fermi_level_per_eV_per_atom": 0.26, "unenhanced_sommerfeld_coefficient_mJ_per_K2_per_mol_of_atoms": 0.61, "density_g_per_cm3": 6.0, "volume_Å3_per_atom": 15.07, "magnetic_order": "antiferromagnetic", "kind_of_order_is_decided_in_this_method": true, "net_moment_μB_per_formula_unit": 0.0, "formation_energy_with_spin_orbit_eV_per_atom": -0.281, "band_gap_with_spin_orbit_eV": 0.0, "states_at_fermi_level_with_spin_orbit_per_eV_per_atom": 0.29, "dimensions_of_bonding": 3, "is_polar": false, "nearest_neighbours_Å": {"Cu–Cu": 2.54, "Cu–Al": 2.55, "Al–Al": 2.68, "U–Al": 3.05}, "neighbours": {"U": "12 Al (4 at 3.05 and 8 at 3.18 Å) and 8 Cu at 3.35 Å", "Cu": "2 Cu at 2.54 Å, 8 Al (4 at 2.55 and 4 at 2.68 Å) and 2 U at 3.35 Å [icosahedron]", "Al1": "9 Al (5 at 2.68 to 2.81 and 4 at 3.17 Å), 4 Cu at 2.68 Å and 1 U at 3.05 Å", "Al2": "4 Cu at 2.55 Å, 6 Al (2 at 2.71, 2 at 2.78 and 2 at 2.81 Å) and 2 U at 3.18 Å [distorted icosahedron]"}, "lowest_mixture_of_other_formulas": [{"formula": "UCu5Al7", "space_group": "Imm2", "share_of_atoms": 0.5, "formation_energy_eV_per_atom": -0.295, "structure_is_from": "the Materials Project"}, {"formula": "CuAl2", "space_group": "Fm-3m", "share_of_atoms": 0.346, "formation_energy_eV_per_atom": -0.211, "structure_is_from": "the Materials Project"}, {"formula": "UAl3", "space_group": "Pm-3m", "share_of_atoms": 0.154, "formation_energy_eV_per_atom": -0.284, "structure_is_from": "the Materials Project"}], "energy_above_that_mixture_meV_per_atom": -20}, "measured": ["Measured: density 6 g/cm³ (CeMn4Al8 type, X-ray)."], "notes_on_the_results": {"notes": ["Learned potentials relaxed some other structures of this formula and put them higher, and DFT didn't calculate them, so one may still be lower.", "In its magnetic order, a distortion strains the crystal by up to 0.2%, which is averaged out in the structure that is given."]}, "run_times": {"relaxation_and_ground_state": ["r²SCAN single point, 3 runs (13 atoms): from 18 s (45 k-points, spin-polarised) to 53 s (256 k-points, spin-polarised, light settings) on 4 vCPUs (AMD EPYC), summing to 99 s.", "r²SCAN single point, 7 runs (spin-polarised): from 15 s (26 atoms, 128 k-points, light settings) to 99 s (26 atoms, 240 k-points) on 16 vCPUs (AMD EPYC), summing to 5.7 min.", "r²SCAN relaxation, 3 runs (spin-polarised): from 34 s (13 atoms, 180 k-points, 4 steps) to 3.3 min (26 atoms, 240 k-points, 4 steps) on 16 vCPUs (AMD EPYC), summing to 6.5 min.", "r²SCAN single point with band energies (26 atoms, 240 k-points, bands at 124 k-points, spin-polarised): 1.8 min on 16 vCPUs (AMD EPYC).", "r²SCAN single point with density of states (26 atoms, 81 k-points, 648-point k-mesh for the density of states, spin-polarised): 33 s on 16 vCPUs (AMD EPYC).", "r²SCAN+SOC single point with density of states (26 atoms, 81 k-points, 648-point k-mesh for the density of states): 13 min on 16 vCPUs (AMD EPYC).", "Together these used 7.5 vCPU-hours."]}}